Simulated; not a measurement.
{"material": "amorphous La₀.₆Dy₀.₄O₁.₅ on 4H-SiC", "family": "amorphous insulators on GaN and silicon carbide", "design": {"channel": "4H-SiC", "host": "La", "guest": "Dy", "share": 0.4, "nitrogen": 0}, "what": "one periodic stack of partly crystallised La₀.₆Dy₀.₄O₁.₅ and 4H-SiC(0001), with two interfaces", "formula": "Dy14La20C120H24O63Si120", "method": "Quenched from the melt with the learned potential PET-MAD, and partly relaxed in r²SCAN (our DFT code) with the channel's inner planes held. The barriers use this stack's line-up, HSE06 edges for the channel, and dielectric-dependent PBE0 edges for the vibrating glass. The channel is two mirrored halves, whose backs are capped with hydrogen and face each other across a gap.", "check_against_measurements": {"summary": "Barriers for holes were compared with 18 photoemission values from three groups, mostly of simple oxides on GaN. A change of insulator within one group's values was 0.63 eV off, against 1.03 eV for predicting no change, but among the metal oxides alone it was hardly better than predicting no change. Barriers for electrons failed the same check (1.6 eV off, no better than no change), and oxynitrides, the interface's own dipole and the other properties are unchecked.", "properties": {"barrier for holes": {"bar": "missed, with an error in a change of 0.63 eV, where 0.5 was allowed and predicting no change gives 1.03", "least_change_taken_as_resolved": "0.65 eV"}}, "failed": {"barrier for electrons": "an error in a change of 1.63 eV, against a bar of 0.50 and 1.60 for predicting no change"}}, "known_limit": "Against 12 measured cases on GaN and SiC, ten of this method's conduction edges were within about 0.8 eV, as often high as low. MgO's was about 3 eV too low, and that of an oxide of Al and Ti 1.5 eV too high. So a change in the barrier for electrons between insulators was no better than predicting none. Where our DFT code holds a lanthanide's 4f shell in the core, it uses pslibrary's PAW files with an added f projector. That projector was set by agreement with VASP, so a repeat in VASP isn't wholly independent.", "caveats": ["The learned potential treated Dy as Y. DFT has Dy with its 4f shell in the core, so the edges leave out any 4f levels.", "By our own rule, a cell is partly crystallised if its cations' strongest Bragg peak is over half a perfect crystal's. Glassy ones have 0.15 to 0.4 of it, and some lie between.", "The hybrid's gaps of these glasses can miss those of real films by about 2 eV either way. Silica's is 9.9 eV against a measured 8.9 (Afanas'ev and Stesmans, 2000), and MgO's barriers on GaN are 2.3 eV for holes and 0.1 for electrons, against a measured 1.2 and 2.8 (Supardan and colleagues, 2019)."], "caution": "Some of these results are doubtful; see the notes after them.", "quench_ps": 13.8, "partly_crystallised": true, "strongest_bragg_peak_of_the_cations": 0.63, "barriers_ev": {"electrons": -0.117, "holes": 2.25}, "r2scan_gap_at_one_k_point_ev": 1.444, "largest_force_left_ev_angstrom": 0.073, "structure_from_learned_potential": {"lattice_angstrom": [[9.228, 5.328, 0.0], [-9.228, 5.328, 0.0], [0.0, 0.0, 45.967]], "sites_fractional": [["Si", 0.9976, 0.5007, 0.5966], ["Si", 0.1755, 0.8329, 0.5958], ["Si", 0.0011, 0.0005, 0.5957], ["Si", 0.1668, 0.3318, 0.597], ["Si", 0.3317, 0.6635, 0.5972], ["Si", 0.3336, 0.1632, 0.5954], ["Si", 0.5, 0.4998, 0.5955], ["Si", 0.6686, 0.8355, 0.5983], ["Si", 0.5038, 0.0046, 0.5965], ["Si", 0.6651, 0.3387, 0.5959], ["Si", 0.8391, 0.6701, 0.5971], ["Si", 0.8341, 0.1683, 0.5963], ["C", 0.1672, 0.6641, 0.5824], ["C", 0.3369, 0.9998, 0.5817], ["C", 0.1671, 0.1669, 0.5825], ["C", 0.3325, 0.499, 0.5829], ["C", 0.5004, 0.8333, 0.5841], ["C", 0.4979, 0.3332, 0.5818], ["C", 0.6697, 0.669, 0.5836], ["C", 0.8332, 0.0004, 0.5829], ["C", 0.6688, 0.1708, 0.5827], ["C", 0.8336, 0.5026, 0.5825], ["C", 0.0057, 0.8348, 0.583], ["C", 0.0012, 0.3342, 0.5831], ["Si", 0.1668, 0.6661, 0.5415], ["Si", 0.334, 0.9999, 0.5411], ["Si", 0.1666, 0.1669, 0.5414], ["Si", 0.3328, 0.4997, 0.5416], ["Si", 0.5001, 0.8331, 0.5422], ["Si", 0.4996, 0.3332, 0.5412], ["Si", 0.6674, 0.6674, 0.542], ["Si", 0.8329, 0.9998, 0.5417], ["Si", 0.667, 0.1674, 0.5416], ["Si", 0.8333, 0.5006, 0.5415], ["Si", 0.0009, 0.8332, 0.5416], ["Si", 0.0003, 0.3336, 0.5417], ["C", 0.1667, 0.5, 0.5278], ["C", 0.3333, 0.8333, 0.5278], ["C", 0.1667, 1.0, 0.5278], ["C", 0.3333, 0.3333, 0.5278], ["C", 0.5, 0.6667, 0.5278], ["C", 0.5, 0.1667, 0.5278], ["C", 0.6667, 0.5, 0.5278], ["C", 0.8333, 0.8333, 0.5278], ["C", 0.6667, 1.0, 0.5278], ["C", 0.8333, 0.3333, 0.5278], ["C", 0.0, 0.6667, 0.5278], ["C", 0.0, 0.1667, 0.5278], ["Si", 0.1667, 0.5, 0.4866], ["Si", 0.3333, 0.8333, 0.4866], ["Si", 0.1667, 1.0, 0.4866], ["Si", 0.3333, 0.3333, 0.4866], ["Si", 0.5, 0.6667, 0.4866], ["Si", 0.5, 0.1667, 0.4866], ["Si", 0.6667, 0.5, 0.4866], ["Si", 0.8333, 0.8333, 0.4866], ["Si", 0.6667, 1.0, 0.4866], ["Si", 0.8333, 0.3333, 0.4866], ["Si", 0.0, 0.6667, 0.4866], ["Si", 0.0, 0.1667, 0.4866], ["C", 0.1667, 0.6667, 0.4729], ["C", 0.3333, 0.0, 0.4729], ["C", 0.1667, 0.1667, 0.4729], ["C", 0.3333, 0.5, 0.4729], ["C", 0.5, 0.8333, 0.4729], ["C", 0.5, 0.3333, 0.4729], ["C", 0.6667, 0.6667, 0.4729], ["C", 0.8333, 0.0, 0.4729], ["C", 0.6667, 0.1667, 0.4729], ["C", 0.8333, 0.5, 0.4729], ["C", 0.0, 0.8333, 0.4729], ["C", 0.0, 0.3333, 0.4729], ["Si", 0.1667, 0.6667, 0.4318], ["Si", 0.3333, 0.0, 0.4318], ["Si", 0.1667, 0.1667, 0.4318], ["Si", 0.3333, 0.5, 0.4318], ["Si", 0.5, 0.8333, 0.4318], ["Si", 0.5, 0.3333, 0.4318], ["Si", 0.6667, 0.6667, 0.4318], ["Si", 0.8333, 0.0, 0.4318], ["Si", 0.6667, 0.1667, 0.4318], ["Si", 0.8333, 0.5, 0.4318], ["Si", 0.0, 0.8333, 0.4318], ["Si", 0.0, 0.3333, 0.4318], ["C", 1.0, 0.5, 0.4183], ["C", 0.1667, 0.8333, 0.4183], ["C", 0.0, 0.0, 0.4183], ["C", 0.1667, 0.3333, 0.4183], ["C", 0.3333, 0.6667, 0.4183], ["C", 0.3333, 0.1667, 0.4183], ["C", 0.5, 0.5, 0.4183], ["C", 0.6667, 0.8333, 0.4183], ["C", 0.5, 1.0, 0.4183], ["C", 0.6667, 0.3333, 0.4183], ["C", 0.8333, 0.6667, 0.4183], ["C", 0.8333, 0.1667, 0.4183], ["Si", 1.0, 0.5, 0.3771], ["Si", 0.1667, 0.8333, 0.3771], ["Si", 0.0, 0.0, 0.3771], ["Si", 0.1667, 0.3333, 0.3771], ["Si", 0.3333, 0.6667, 0.3771], ["Si", 0.3333, 0.1667, 0.3771], ["Si", 0.5, 0.5, 0.3771], ["Si", 0.6667, 0.8333, 0.3771], ["Si", 0.5, 1.0, 0.3771], ["Si", 0.6667, 0.3333, 0.3771], ["Si", 0.8333, 0.6667, 0.3771], ["Si", 0.8333, 0.1667, 0.3771], ["C", 0.1667, 0.6667, 0.3634], ["C", 0.3333, 0.0, 0.3634], ["C", 0.1667, 0.1667, 0.3634], ["C", 0.3333, 0.5, 0.3634], ["C", 0.5, 0.8333, 0.3634], ["C", 0.5, 0.3333, 0.3634], ["C", 0.6667, 0.6667, 0.3634], ["C", 0.8333, 0.0, 0.3634], ["C", 0.6667, 0.1667, 0.3634], ["C", 0.8333, 0.5, 0.3634], ["C", 0.0, 0.8333, 0.3634], ["C", 0.0, 0.3333, 0.3634], ["H", 0.1667, 0.6667, 0.3401], ["H", 0.3333, 0.0, 0.3401], ["H", 0.1667, 0.1667, 0.3401], ["H", 0.3333, 0.5, 0.3401], ["H", 0.5, 0.8333, 0.3401], ["H", 0.5, 0.3333, 0.3401], ["H", 0.6667, 0.6667, 0.3401], ["H", 0.8333, 0.0, 0.3401], ["H", 0.6667, 0.1667, 0.3401], ["H", 0.8333, 0.5, 0.3401], ["H", 0.0, 0.8333, 0.3401], ["H", 0.0, 0.3333, 0.3401], ["Si", 0.9979, 0.5016, 0.9991], ["Si", 0.1669, 0.8382, 0.9991], ["Si", 0.0029, 0.0018, 0.0006], ["Si", 0.1655, 0.3337, 0.0048], ["Si", 0.3301, 0.6669, 0.9992], ["Si", 0.3353, 0.173, 0.9993], ["Si", 0.496, 0.5009, 0.0004], ["Si", 0.6638, 0.8338, 0.9993], ["Si", 0.5001, 0.0051, 0.999], ["Si", 0.6661, 0.3393, 0.9979], ["Si", 0.833, 0.6696, 0.9984], ["Si", 0.835, 0.1672, 0.9987], ["C", 0.165, 0.6687, 0.013], ["C", 0.3336, 0.0042, 0.0133], ["C", 0.1676, 0.1679, 0.0149], ["C", 0.3321, 0.5032, 0.0148], ["C", 0.4977, 0.835, 0.0131], ["C", 0.501, 0.3367, 0.0137], ["C", 0.6657, 0.6681, 0.0132], ["C", 0.8332, 0.0006, 0.0132], ["C", 0.6688, 0.1713, 0.0123], ["C", 0.8327, 0.5027, 0.013], ["C", 0.9993, 0.8341, 0.0138], ["C", 0.9974, 0.3348, 0.0139], ["Si", 0.1664, 0.6673, 0.0542], ["Si", 0.3335, 0.0007, 0.0543], ["Si", 0.167, 0.1667, 0.0554], ["Si", 0.3331, 0.5006, 0.0554], ["Si", 0.4995, 0.8336, 0.0543], ["Si", 0.5006, 0.3337, 0.0545], ["Si", 0.6669, 0.667, 0.0543], ["Si", 0.833, 0.9999, 0.0544], ["Si", 0.6671, 0.1677, 0.0539], ["Si", 0.833, 0.5005, 0.0541], ["Si", 0.9996, 0.8328, 0.0545], ["Si", 0.9993, 0.3336, 0.055], ["C", 0.1667, 0.5, 0.0684], ["C", 0.3333, 0.8333, 0.0684], ["C", 0.1667, 1.0, 0.0684], ["C", 0.3333, 0.3333, 0.0684], ["C", 0.5, 0.6667, 0.0684], ["C", 0.5, 0.1667, 0.0684], ["C", 0.6667, 0.5, 0.0684], ["C", 0.8333, 0.8333, 0.0684], ["C", 0.6667, 1.0, 0.0684], ["C", 0.8333, 0.3333, 0.0684], ["C", 0.0, 0.6667, 0.0684], ["C", 0.0, 0.1667, 0.0684], ["Si", 0.1667, 0.5, 0.1096], ["Si", 0.3333, 0.8333, 0.1096], ["Si", 0.1667, 1.0, 0.1096], ["Si", 0.3333, 0.3333, 0.1096], ["Si", 0.5, 0.6667, 0.1096], ["Si", 0.5, 0.1667, 0.1096], ["Si", 0.6667, 0.5, 0.1096], ["Si", 0.8333, 0.8333, 0.1096], ["Si", 0.6667, 1.0, 0.1096], ["Si", 0.8333, 0.3333, 0.1096], ["Si", 0.0, 0.6667, 0.1096], ["Si", 0.0, 0.1667, 0.1096], ["C", 0.1667, 0.6667, 0.1233], ["C", 0.3333, 0.0, 0.1233], ["C", 0.1667, 0.1667, 0.1233], ["C", 0.3333, 0.5, 0.1233], ["C", 0.5, 0.8333, 0.1233], ["C", 0.5, 0.3333, 0.1233], ["C", 0.6667, 0.6667, 0.1233], ["C", 0.8333, 0.0, 0.1233], ["C", 0.6667, 0.1667, 0.1233], ["C", 0.8333, 0.5, 0.1233], ["C", 0.0, 0.8333, 0.1233], ["C", 0.0, 0.3333, 0.1233], ["Si", 0.1667, 0.6667, 0.1643], ["Si", 0.3333, 0.0, 0.1643], ["Si", 0.1667, 0.1667, 0.1643], ["Si", 0.3333, 0.5, 0.1643], ["Si", 0.5, 0.8333, 0.1643], ["Si", 0.5, 0.3333, 0.1643], ["Si", 0.6667, 0.6667, 0.1643], ["Si", 0.8333, 0.0, 0.1643], ["Si", 0.6667, 0.1667, 0.1643], ["Si", 0.8333, 0.5, 0.1643], ["Si", 0.0, 0.8333, 0.1643], ["Si", 0.0, 0.3333, 0.1643], ["C", 1.0, 0.5, 0.1779], ["C", 0.1667, 0.8333, 0.1779], ["C", 0.0, 0.0, 0.1779], ["C", 0.1667, 0.3333, 0.1779], ["C", 0.3333, 0.6667, 0.1779], ["C", 0.3333, 0.1667, 0.1779], ["C", 0.5, 0.5, 0.1779], ["C", 0.6667, 0.8333, 0.1779], ["C", 0.5, 1.0, 0.1779], ["C", 0.6667, 0.3333, 0.1779], ["C", 0.8333, 0.6667, 0.1779], ["C", 0.8333, 0.1667, 0.1779], ["Si", 1.0, 0.5, 0.2191], ["Si", 0.1667, 0.8333, 0.2191], ["Si", 0.0, 0.0, 0.2191], ["Si", 0.1667, 0.3333, 0.2191], ["Si", 0.3333, 0.6667, 0.2191], ["Si", 0.3333, 0.1667, 0.2191], ["Si", 0.5, 0.5, 0.2191], ["Si", 0.6667, 0.8333, 0.2191], ["Si", 0.5, 1.0, 0.2191], ["Si", 0.6667, 0.3333, 0.2191], ["Si", 0.8333, 0.6667, 0.2191], ["Si", 0.8333, 0.1667, 0.2191], ["C", 0.1667, 0.6667, 0.2328], ["C", 0.3333, 0.0, 0.2328], ["C", 0.1667, 0.1667, 0.2328], ["C", 0.3333, 0.5, 0.2328], ["C", 0.5, 0.8333, 0.2328], ["C", 0.5, 0.3333, 0.2328], ["C", 0.6667, 0.6667, 0.2328], ["C", 0.8333, 0.0, 0.2328], ["C", 0.6667, 0.1667, 0.2328], ["C", 0.8333, 0.5, 0.2328], ["C", 0.0, 0.8333, 0.2328], ["C", 0.0, 0.3333, 0.2328], ["H", 0.1667, 0.6667, 0.2561], ["H", 0.3333, 0.0, 0.2561], ["H", 0.1667, 0.1667, 0.2561], ["H", 0.3333, 0.5, 0.2561], ["H", 0.5, 0.8333, 0.2561], ["H", 0.5, 0.3333, 0.2561], ["H", 0.6667, 0.6667, 0.2561], ["H", 0.8333, 0.0, 0.2561], ["H", 0.6667, 0.1667, 0.2561], ["H", 0.8333, 0.5, 0.2561], ["H", 0.0, 0.8333, 0.2561], ["H", 0.0, 0.3333, 0.2561], ["Dy", 0.6358, 0.5493, 0.9325], ["La", 0.6482, 0.0075, 0.737], ["O", 0.191, 0.6231, 0.8142], ["O", 0.2232, 0.8675, 0.692], ["O", 0.9591, 0.283, 0.7886], ["O", 0.6056, 0.9744, 0.6887], ["O", 0.2011, 0.4174, 0.8504], ["Dy", 0.6548, 0.5721, 0.7999], ["O", 0.02, 0.0107, 0.9657], ["O", 0.1239, 0.0853, 0.6855], ["O", 0.6971, 0.0538, 0.9072], ["O", 0.6329, 0.6024, 0.8453], ["O", 0.7102, 0.244, 0.7476], ["O", 0.4309, 0.81, 0.7506], ["O", 0.3478, 0.2614, 0.744], ["O", 0.6567, 0.349, 0.6311], ["O", 0.269, 0.6293, 0.6951], ["O", 0.8544, 0.0026, 0.7488], ["La", 0.4382, 0.8093, 0.8043], ["Dy", 0.1985, 0.0334, 0.9319], ["O", 0.4011, 0.4647, 0.9077], ["Dy", 0.7143, 0.0315, 0.8603], ["Dy", 0.2086, 0.7343, 0.7305], ["O", 0.8112, 0.5352, 0.9055], ["O", 0.4408, 0.584, 0.7938], ["Dy", 0.3809, 0.8382, 0.6625], ["O", 0.3224, 0.6533, 0.9638], ["La", 0.4509, 0.6009, 0.8682], ["O", 0.5241, 0.5125, 0.6948], ["O", 0.8999, 0.0033, 0.8508], ["O", 0.2837, 0.0975, 0.8848], ["O", 0.5014, 0.0099, 0.9637], ["O", 0.5435, 0.326, 0.7897], ["La", 0.017, 0.4879, 0.8597], ["La", 0.8504, 0.7418, 0.8709], ["O", 0.1998, 0.5066, 0.7537], ["O", 0.8752, 0.8107, 0.7932], ["O", 0.8041, 0.2632, 0.8529], ["Dy", 0.0277, 0.671, 0.9313], ["Dy", 0.2672, 0.0713, 0.715], ["O", 0.3294, 0.1839, 0.9645], ["O", 0.3313, 0.153, 0.6305], ["La", 0.5938, 0.3768, 0.7336], ["O", 0.4974, 0.4992, 0.6312], ["Dy", 0.0527, 0.8632, 0.6591], ["La", 0.7969, 0.2991, 0.9284], ["La", 0.1431, 0.1845, 0.8665], ["O", 0.8521, 0.6837, 0.6331], ["La", 0.6758, 0.211, 0.6636], ["La", 0.967, 0.3694, 0.7393], ["Dy", 0.9079, 0.0416, 0.7986], ["O", 0.2545, 0.8042, 0.9096], ["La", 0.8932, 0.0585, 0.6691], ["O", 0.9999, 0.9984, 0.6313], ["Dy", 0.315, 0.1388, 0.7867], ["O", 0.6603, 0.6124, 0.7509], ["O", 0.98, 0.6057, 0.7417], ["O", 0.9963, 0.8571, 0.9111], ["O", 0.6737, 0.8372, 0.6343], ["O", 0.0456, 0.4617, 0.9077], ["La", 0.2126, 0.4093, 0.9385], ["O", 0.3202, 0.9596, 0.8114], ["La", 0.7329, 0.2742, 0.8041], ["O", 0.0543, 0.7355, 0.8518], ["O", 0.1801, 0.928, 0.7537], ["O", 0.1687, 0.3308, 0.6335], ["Dy", 0.1226, 0.4719, 0.6607], ["O", 0.4756, 0.4974, 0.9657], ["O", 0.6667, 0.7392, 0.903], ["O", 0.9453, 0.2971, 0.6897], ["O", 0.321, 0.6537, 0.6332], ["O", 0.1579, 0.1812, 0.8075], ["O", 0.1957, 0.8313, 0.6314], ["O", 0.8515, 0.1723, 0.9633], ["O", 0.8537, 0.8131, 0.6883], ["O", 0.667, 0.3527, 0.9623], ["La", 0.3558, 0.3108, 0.6631], ["La", 0.4734, 0.8452, 0.9316], ["O", 0.0918, 0.1772, 0.915], ["O", 0.4843, 0.8453, 0.857], ["O", 0.8406, 0.5213, 0.8102], ["La", 0.2898, 0.9082, 0.865], ["Dy", 0.6701, 0.662, 0.6595], ["Dy", 0.1989, 0.4243, 0.8007], ["O", 0.4842, 0.2075, 0.6947], ["O", 0.1643, 0.8437, 0.9638], ["O", 0.9954, 0.4938, 0.9637], ["O", 0.9915, 0.5018, 0.632], ["La", 0.8515, 0.9671, 0.9306], ["O", 0.6593, 0.8354, 0.9639], ["O", 0.8328, 0.168, 0.632], ["O", 0.6856, 0.0145, 0.807], ["La", 0.0536, 0.7317, 0.7998], ["La", 0.8885, 0.8035, 0.7395], ["La", 0.4243, 0.5816, 0.7359], ["O", 0.5113, 0.0143, 0.6323], ["O", 0.8312, 0.6694, 0.9628]]}, "structure_after_r2scan": {"lattice_angstrom": [[9.228, 5.328, 0.0], [-9.228, 5.328, 0.0], [0.0, 0.0, 45.967]], "sites_fractional": [["Si", 0.9975, 0.4993, 0.5965], ["Si", 0.1754, 0.8313, 0.5955], ["Si", 0.001, 0.9986, 0.5954], ["Si", 0.1671, 0.33, 0.5966], ["Si", 0.3308, 0.6613, 0.5967], ["Si", 0.333, 0.1609, 0.595], ["Si", 0.4992, 0.4977, 0.5953], ["Si", 0.668, 0.8332, 0.598], ["Si", 0.5029, 0.002, 0.5962], ["Si", 0.6646, 0.3367, 0.596], ["Si", 0.8386, 0.6677, 0.5968], ["Si", 0.8345, 0.1664, 0.5961], ["C", 0.1665, 0.6626, 0.5822], ["C", 0.3367, 0.9982, 0.5815], ["C", 0.1668, 0.1651, 0.5824], ["C", 0.3326, 0.4975, 0.5826], ["C", 0.5, 0.8313, 0.584], ["C", 0.4978, 0.3314, 0.5818], ["C", 0.6691, 0.6669, 0.5835], ["C", 0.8331, 0.9985, 0.5829], ["C", 0.6686, 0.1691, 0.5829], ["C", 0.8331, 0.5005, 0.5826], ["C", 0.0053, 0.8331, 0.583], ["C", 0.0014, 0.333, 0.5832], ["Si", 0.1665, 0.6657, 0.5414], ["Si", 0.334, 0.9995, 0.541], ["Si", 0.1666, 0.1667, 0.5414], ["Si", 0.3327, 0.4994, 0.5415], ["Si", 0.4999, 0.8327, 0.5421], ["Si", 0.4996, 0.3329, 0.5412], ["Si", 0.6673, 0.6669, 0.5419], ["Si", 0.8328, 0.9994, 0.5417], ["Si", 0.6669, 0.1672, 0.5417], ["Si", 0.8332, 0.5002, 0.5415], ["Si", 0.001, 0.833, 0.5416], ["Si", 0.0004, 0.3334, 0.5418], ["C", 0.1667, 0.5, 0.5278], ["C", 0.3333, 0.8333, 0.5278], ["C", 0.1667, 1.0, 0.5278], ["C", 0.3333, 0.3333, 0.5278], ["C", 0.5, 0.6667, 0.5278], ["C", 0.5, 0.1667, 0.5278], ["C", 0.6667, 0.5, 0.5278], ["C", 0.8333, 0.8333, 0.5278], ["C", 0.6667, 1.0, 0.5278], ["C", 0.8333, 0.3333, 0.5278], ["C", 0.0, 0.6667, 0.5278], ["C", 0.0, 0.1667, 0.5278], ["Si", 0.1667, 0.5, 0.4866], ["Si", 0.3333, 0.8333, 0.4866], ["Si", 0.1667, 1.0, 0.4866], ["Si", 0.3333, 0.3333, 0.4866], ["Si", 0.5, 0.6667, 0.4866], ["Si", 0.5, 0.1667, 0.4866], ["Si", 0.6667, 0.5, 0.4866], ["Si", 0.8333, 0.8333, 0.4866], ["Si", 0.6667, 1.0, 0.4866], ["Si", 0.8333, 0.3333, 0.4866], ["Si", 0.0, 0.6667, 0.4866], ["Si", 0.0, 0.1667, 0.4866], ["C", 0.1667, 0.6667, 0.4729], ["C", 0.3333, 0.0, 0.4729], ["C", 0.1667, 0.1667, 0.4729], ["C", 0.3333, 0.5, 0.4729], ["C", 0.5, 0.8333, 0.4729], ["C", 0.5, 0.3333, 0.4729], ["C", 0.6667, 0.6667, 0.4729], ["C", 0.8333, 0.0, 0.4729], ["C", 0.6667, 0.1667, 0.4729], ["C", 0.8333, 0.5, 0.4729], ["C", 0.0, 0.8333, 0.4729], ["C", 0.0, 0.3333, 0.4729], ["Si", 0.1667, 0.6667, 0.4318], ["Si", 0.3333, 0.0, 0.4318], ["Si", 0.1667, 0.1667, 0.4318], ["Si", 0.3333, 0.5, 0.4318], ["Si", 0.5, 0.8333, 0.4318], ["Si", 0.5, 0.3333, 0.4318], ["Si", 0.6667, 0.6667, 0.4318], ["Si", 0.8333, 0.0, 0.4318], ["Si", 0.6667, 0.1667, 0.4318], ["Si", 0.8333, 0.5, 0.4318], ["Si", 0.0, 0.8333, 0.4318], ["Si", 0.0, 0.3333, 0.4318], ["C", 1.0, 0.5, 0.4183], ["C", 0.1667, 0.8333, 0.4183], ["C", 0.0, 0.0, 0.4183], ["C", 0.1667, 0.3333, 0.4183], ["C", 0.3333, 0.6667, 0.4183], ["C", 0.3333, 0.1667, 0.4183], ["C", 0.5, 0.5, 0.4183], ["C", 0.6667, 0.8333, 0.4183], ["C", 0.5, 1.0, 0.4183], ["C", 0.6667, 0.3333, 0.4183], ["C", 0.8333, 0.6667, 0.4183], ["C", 0.8333, 0.1667, 0.4183], ["Si", 1.0, 0.5, 0.3771], ["Si", 0.1667, 0.8333, 0.3771], ["Si", 0.0, 0.0, 0.3771], ["Si", 0.1667, 0.3333, 0.3771], ["Si", 0.3333, 0.6667, 0.3771], ["Si", 0.3333, 0.1667, 0.3771], ["Si", 0.5, 0.5, 0.3771], ["Si", 0.6667, 0.8333, 0.3771], ["Si", 0.5, 1.0, 0.3771], ["Si", 0.6667, 0.3333, 0.3771], ["Si", 0.8333, 0.6667, 0.3771], ["Si", 0.8333, 0.1667, 0.3771], ["C", 0.1667, 0.6667, 0.3634], ["C", 0.3333, 0.0, 0.3634], ["C", 0.1667, 0.1667, 0.3634], ["C", 0.3333, 0.5, 0.3634], ["C", 0.5, 0.8333, 0.3634], ["C", 0.5, 0.3333, 0.3634], ["C", 0.6667, 0.6667, 0.3634], ["C", 0.8333, 0.0, 0.3634], ["C", 0.6667, 0.1667, 0.3634], ["C", 0.8333, 0.5, 0.3634], ["C", 0.0, 0.8333, 0.3634], ["C", 0.0, 0.3333, 0.3634], ["H", 0.1667, 0.6667, 0.3401], ["H", 0.3333, 0.0, 0.3401], ["H", 0.1667, 0.1667, 0.3401], ["H", 0.3333, 0.5, 0.3401], ["H", 0.5, 0.8333, 0.3401], ["H", 0.5, 0.3333, 0.3401], ["H", 0.6667, 0.6667, 0.3401], ["H", 0.8333, 0.0, 0.3401], ["H", 0.6667, 0.1667, 0.3401], ["H", 0.8333, 0.5, 0.3401], ["H", 0.0, 0.8333, 0.3401], ["H", 0.0, 0.3333, 0.3401], ["Si", 0.9968, 0.5016, 0.9994], ["Si", 0.1654, 0.836, 0.9993], ["Si", 0.001, 0.9986, 0.0008], ["Si", 0.1638, 0.3325, 0.0105], ["Si", 0.3279, 0.6655, 0.9989], ["Si", 0.3345, 0.1738, 0.9989], ["Si", 0.4982, 0.5002, 0.0004], ["Si", 0.6634, 0.8328, 0.9996], ["Si", 0.4985, 0.0039, 0.9985], ["Si", 0.6661, 0.3373, 0.9976], ["Si", 0.8321, 0.6683, 0.9985], ["Si", 0.8347, 0.1639, 0.9989], ["C", 0.1644, 0.6675, 0.013], ["C", 0.3324, 0.0042, 0.0127], ["C", 0.1661, 0.1668, 0.0149], ["C", 0.3315, 0.5011, 0.0143], ["C", 0.4961, 0.8336, 0.0127], ["C", 0.5008, 0.3352, 0.0134], ["C", 0.6651, 0.6673, 0.0133], ["C", 0.8328, 0.9988, 0.0134], ["C", 0.6684, 0.1694, 0.0118], ["C", 0.8315, 0.5013, 0.013], ["C", 0.9986, 0.8322, 0.0138], ["C", 0.9971, 0.3341, 0.0139], ["Si", 0.1662, 0.6676, 0.0542], ["Si", 0.3336, 0.0009, 0.054], ["Si", 0.1668, 0.1655, 0.0561], ["Si", 0.334, 0.5012, 0.0559], ["Si", 0.4989, 0.8337, 0.054], ["Si", 0.5012, 0.3334, 0.0543], ["Si", 0.6672, 0.6667, 0.0543], ["Si", 0.8324, 0.999, 0.0544], ["Si", 0.6666, 0.1669, 0.0536], ["Si", 0.8328, 0.5007, 0.054], ["Si", 0.999, 0.8321, 0.0545], ["Si", 0.9982, 0.3334, 0.0557], ["C", 0.1667, 0.5, 0.0684], ["C", 0.3333, 0.8333, 0.0684], ["C", 0.1667, 1.0, 0.0684], ["C", 0.3333, 0.3333, 0.0684], ["C", 0.5, 0.6667, 0.0684], ["C", 0.5, 0.1667, 0.0684], ["C", 0.6667, 0.5, 0.0684], ["C", 0.8333, 0.8333, 0.0684], ["C", 0.6667, 1.0, 0.0684], ["C", 0.8333, 0.3333, 0.0684], ["C", 0.0, 0.6667, 0.0684], ["C", 0.0, 0.1667, 0.0684], ["Si", 0.1667, 0.5, 0.1096], ["Si", 0.3333, 0.8333, 0.1096], ["Si", 0.1667, 1.0, 0.1096], ["Si", 0.3333, 0.3333, 0.1096], ["Si", 0.5, 0.6667, 0.1096], ["Si", 0.5, 0.1667, 0.1096], ["Si", 0.6667, 0.5, 0.1096], ["Si", 0.8333, 0.8333, 0.1096], ["Si", 0.6667, 1.0, 0.1096], ["Si", 0.8333, 0.3333, 0.1096], ["Si", 0.0, 0.6667, 0.1096], ["Si", 0.0, 0.1667, 0.1096], ["C", 0.1667, 0.6667, 0.1233], ["C", 0.3333, 0.0, 0.1233], ["C", 0.1667, 0.1667, 0.1233], ["C", 0.3333, 0.5, 0.1233], ["C", 0.5, 0.8333, 0.1233], ["C", 0.5, 0.3333, 0.1233], ["C", 0.6667, 0.6667, 0.1233], ["C", 0.8333, 0.0, 0.1233], ["C", 0.6667, 0.1667, 0.1233], ["C", 0.8333, 0.5, 0.1233], ["C", 0.0, 0.8333, 0.1233], ["C", 0.0, 0.3333, 0.1233], ["Si", 0.1667, 0.6667, 0.1643], ["Si", 0.3333, 0.0, 0.1643], ["Si", 0.1667, 0.1667, 0.1643], ["Si", 0.3333, 0.5, 0.1643], ["Si", 0.5, 0.8333, 0.1643], ["Si", 0.5, 0.3333, 0.1643], ["Si", 0.6667, 0.6667, 0.1643], ["Si", 0.8333, 0.0, 0.1643], ["Si", 0.6667, 0.1667, 0.1643], ["Si", 0.8333, 0.5, 0.1643], ["Si", 0.0, 0.8333, 0.1643], ["Si", 0.0, 0.3333, 0.1643], ["C", 1.0, 0.5, 0.1779], ["C", 0.1667, 0.8333, 0.1779], ["C", 0.0, 0.0, 0.1779], ["C", 0.1667, 0.3333, 0.1779], ["C", 0.3333, 0.6667, 0.1779], ["C", 0.3333, 0.1667, 0.1779], ["C", 0.5, 0.5, 0.1779], ["C", 0.6667, 0.8333, 0.1779], ["C", 0.5, 1.0, 0.1779], ["C", 0.6667, 0.3333, 0.1779], ["C", 0.8333, 0.6667, 0.1779], ["C", 0.8333, 0.1667, 0.1779], ["Si", 1.0, 0.5, 0.2191], ["Si", 0.1667, 0.8333, 0.2191], ["Si", 0.0, 0.0, 0.2191], ["Si", 0.1667, 0.3333, 0.2191], ["Si", 0.3333, 0.6667, 0.2191], ["Si", 0.3333, 0.1667, 0.2191], ["Si", 0.5, 0.5, 0.2191], ["Si", 0.6667, 0.8333, 0.2191], ["Si", 0.5, 1.0, 0.2191], ["Si", 0.6667, 0.3333, 0.2191], ["Si", 0.8333, 0.6667, 0.2191], ["Si", 0.8333, 0.1667, 0.2191], ["C", 0.1667, 0.6667, 0.2328], ["C", 0.3333, 0.0, 0.2328], ["C", 0.1667, 0.1667, 0.2328], ["C", 0.3333, 0.5, 0.2328], ["C", 0.5, 0.8333, 0.2328], ["C", 0.5, 0.3333, 0.2328], ["C", 0.6667, 0.6667, 0.2328], ["C", 0.8333, 0.0, 0.2328], ["C", 0.6667, 0.1667, 0.2328], ["C", 0.8333, 0.5, 0.2328], ["C", 0.0, 0.8333, 0.2328], ["C", 0.0, 0.3333, 0.2328], ["H", 0.1667, 0.6667, 0.2561], ["H", 0.3333, 0.0, 0.2561], ["H", 0.1667, 0.1667, 0.2561], ["H", 0.3333, 0.5, 0.2561], ["H", 0.5, 0.8333, 0.2561], ["H", 0.5, 0.3333, 0.2561], ["H", 0.6667, 0.6667, 0.2561], ["H", 0.8333, 0.0, 0.2561], ["H", 0.6667, 0.1667, 0.2561], ["H", 0.8333, 0.5, 0.2561], ["H", 0.0, 0.8333, 0.2561], ["H", 0.0, 0.3333, 0.2561], ["Dy", 0.6418, 0.5327, 0.9333], ["La", 0.653, 0.9953, 0.7359], ["O", 0.196, 0.6069, 0.813], ["O", 0.2185, 0.8552, 0.6921], ["O", 0.963, 0.2672, 0.7886], ["O", 0.6105, 0.9645, 0.688], ["O", 0.2081, 0.4044, 0.8501], ["Dy", 0.6584, 0.5566, 0.7998], ["O", 0.0245, 0.0074, 0.9661], ["O", 0.1247, 0.0785, 0.6852], ["O", 0.7051, 0.0424, 0.9076], ["O", 0.6351, 0.5967, 0.8447], ["O", 0.7119, 0.2298, 0.7486], ["O", 0.4343, 0.7998, 0.7505], ["O", 0.3486, 0.2465, 0.745], ["O", 0.6556, 0.3459, 0.6315], ["O", 0.2704, 0.6207, 0.6947], ["O", 0.8544, 0.9841, 0.7497], ["La", 0.4433, 0.7938, 0.8042], ["Dy", 0.2056, 0.0233, 0.9322], ["O", 0.4025, 0.4456, 0.9079], ["Dy", 0.7195, 0.0161, 0.8607], ["Dy", 0.2137, 0.7251, 0.73], ["O", 0.8207, 0.5237, 0.9057], ["O", 0.4447, 0.569, 0.7928], ["Dy", 0.3781, 0.8306, 0.6617], ["O", 0.3189, 0.6456, 0.9636], ["La", 0.4551, 0.5901, 0.8691], ["O", 0.5243, 0.5017, 0.6946], ["O", 0.9045, 0.9872, 0.8518], ["O", 0.295, 0.089, 0.8852], ["O", 0.4972, 0.0079, 0.963], ["O", 0.5445, 0.3085, 0.7905], ["La", 0.0226, 0.4715, 0.8606], ["La", 0.8535, 0.724, 0.871], ["O", 0.2035, 0.488, 0.7532], ["O", 0.8777, 0.7931, 0.7935], ["O", 0.811, 0.2478, 0.8533], ["Dy", 0.0377, 0.662, 0.9312], ["Dy", 0.2652, 0.0606, 0.7147], ["O", 0.3221, 0.1909, 0.9642], ["O", 0.3285, 0.1469, 0.6301], ["La", 0.5915, 0.3588, 0.7342], ["O", 0.496, 0.4957, 0.631], ["Dy", 0.0513, 0.8581, 0.6584], ["La", 0.8034, 0.2898, 0.9289], ["La", 0.1492, 0.1709, 0.8668], ["O", 0.8511, 0.6802, 0.6329], ["La", 0.6739, 0.2025, 0.6626], ["La", 0.9696, 0.3594, 0.7396], ["Dy", 0.9107, 0.0244, 0.7988], ["O", 0.2601, 0.7969, 0.9099], ["La", 0.8913, 0.0505, 0.6685], ["O", 0.9996, 0.994, 0.6311], ["Dy", 0.3162, 0.121, 0.7869], ["O", 0.6648, 0.5969, 0.7507], ["O", 0.9869, 0.5949, 0.7426], ["O", 0.0029, 0.847, 0.9108], ["O", 0.673, 0.8327, 0.6341], ["O", 0.0556, 0.4486, 0.9086], ["La", 0.2274, 0.3885, 0.9397], ["O", 0.3252, 0.942, 0.811], ["La", 0.7361, 0.2578, 0.8046], ["O", 0.0592, 0.7178, 0.852], ["O", 0.1816, 0.9165, 0.7536], ["O", 0.1699, 0.3278, 0.6332], ["Dy", 0.1206, 0.4645, 0.66], ["O", 0.4799, 0.4987, 0.9656], ["O", 0.6702, 0.7213, 0.9036], ["O", 0.941, 0.2871, 0.6897], ["O", 0.318, 0.6487, 0.6327], ["O", 0.1607, 0.1635, 0.8079], ["O", 0.197, 0.8296, 0.6311], ["O", 0.8586, 0.1695, 0.9637], ["O", 0.8532, 0.8047, 0.6884], ["O", 0.6668, 0.3495, 0.9618], ["La", 0.3565, 0.3038, 0.6623], ["La", 0.4781, 0.8394, 0.9325], ["O", 0.0986, 0.1627, 0.9151], ["O", 0.487, 0.8322, 0.8578], ["O", 0.8408, 0.5045, 0.8103], ["La", 0.2937, 0.8966, 0.865], ["Dy", 0.669, 0.6569, 0.6589], ["Dy", 0.2041, 0.4083, 0.8002], ["O", 0.4823, 0.1927, 0.6952], ["O", 0.1629, 0.8374, 0.9638], ["O", 0.9903, 0.4889, 0.9641], ["O", 0.9917, 0.5003, 0.632], ["La", 0.8558, 0.9508, 0.9309], ["O", 0.6609, 0.8357, 0.9642], ["O", 0.8344, 0.1653, 0.6319], ["O", 0.6909, 0.9994, 0.8083], ["La", 0.0565, 0.7146, 0.7997], ["La", 0.8925, 0.789, 0.7391], ["La", 0.4286, 0.57, 0.7355], ["O", 0.5092, 0.0088, 0.632], ["O", 0.8292, 0.6683, 0.9628]]}, "definitions": "The barrier for holes is the channel's valence edge less the insulator's, and that for electrons is the insulator's conduction edge less the channel's. By our own rule, the glass's valence edge passes over one filled level for every 20 anions, which in oxides usually puts it 0.2 to 0.7 eV under the highest, and with nitrogen can put it further. Its conduction edge passes over up to as many empty levels that are spread over fewer than ten atoms.", "notes_on_the_results": {"caveats": ["Half or more of this design's stacks partly crystallised, so its mean barriers aren't those of a wholly amorphous insulator."]}, "run_times": ["r²SCAN and HSE06 on the channel's crystal in our DFT code (8 atoms): 8 s on 16 vCPUs (Intel Xeon).", "melt, quench and vibrations of the glass with PET-MAD, 6 runs (95 atoms): 2,248 to 2,286 s each on 4 vCPUs (AMD EPYC).", "r²SCAN relaxation of the glass in our DFT code, 6 runs (95 atoms): 242 to 998 s each on 16 vCPUs (AMD EPYC, Intel Xeon).", "levels of the glass in our DFT code, once with HSE06 and twice with dielectric-dependent PBE0, 6 runs (95 atoms): 350 to 431 s each on 16 vCPUs (AMD EPYC, Intel Xeon).", "melt and quench of the insulator on the channel with PET-MAD, 10 runs (265 atoms): 648 to 1,940 s each on 16 vCPUs (AMD EPYC, Intel Xeon).", "r²SCAN relaxation of the stack in our DFT code, 10 runs (361 atoms): 210 to 653 s each on 16 vCPUs (AMD EPYC, Intel Xeon)."]}